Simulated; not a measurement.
{"formula": "Sr4ScV3O12", "space_group": "I4/mmm", "property": "effective masses", "method": {"name": "r²SCAN+U without spin–orbit coupling or phonons, as the bare bands' conductivity masses, averaged over each edge's carriers at 300 K", "program": "The DFT code and BoltzTraP2 26.3.1"}, "notes": ["A carrier's mass is the harmonic mean over directions.", "The distance to the next band is the least at one k-point, among the states within 0.1 eV of the edge.", "A density-of-states mass is that of one band with both spins which would hold as many carriers.", "The moments are held in their order, which a real crystal may have lost at 300 K. Another order, even of nearly the same energy, can halve or double a heavy mass.", "The calculated cell is nearly 4 copies of a smaller one. That folds the bands, so the next band can be the same one, brought from another wavevector.", "These masses can depend strongly on the U, and with the same U two codes differed by a quarter in one of our tests. Real carriers in such a crystal may hop as small polarons, which are left out.", "The remaining notes are on the crystal's structure and ground state.", "r²SCAN+U can choose the wrong magnetic order, or give one to a crystal that really has none.", "A U can give moments to a compound with one d electron that really has none, as it does the metal SrVO₃, and VO₂, whose ions really pair.", "With a U, an order of the d orbitals can distort a crystal far more than it really does."], "caution": "Some of these results are doubtful; see the notes after them.", "values": {"electron_mass_mₑ": 0.77, "electron_masses_by_direction_mₑ": {"in the ab plane": 0.53, "along c": 9.9}, "electron_density_of_states_mass_mₑ": 0.82, "effective_density_of_conduction_states_at_300_K_per_cm3": 1.8e+19, "distance_to_the_next_conduction_band_of_its_spin_eV": 0.58, "distance_to_the_conduction_bottom_of_the_other_spin_eV": 0.4, "hole_mass_mₑ": 3.3, "hole_masses_by_direction_mₑ": {"in the ab plane": 2.5, "along c": 11}, "hole_density_of_states_mass_mₑ": 3.7, "effective_density_of_valence_states_at_300_K_per_cm3": 1.8e+20, "distance_to_the_next_valence_band_of_its_spin_eV": 0.04, "distance_to_the_valence_top_of_the_other_spin_eV": 1.14}, "structure": {"cell": {"a": 7.761, "c": 7.868}, "sites": [["Sr", "8f", 0.25, 0.25, 0.25], ["Sc", "2a", 0, 0, 0], ["V", "2b", 0, 0, 0.5], ["V", "4c", 0, 0.5, 0], ["O", "4d", 0, 0.5, 0.25], ["O", "4e", 0, 0, 0.261], ["O", "8i", 0.2639, 0, 0], ["O", "8j", 0.2573, 0.5, 0]], "relaxed_in": "r²SCAN+U (U = 1 eV on V)", "starting_structure": "a calculated one from the Alexandria database"}, "ground_state": {"method": "r²SCAN+U", "program": "dft", "energy_above_hull_meV_per_atom": 35, "magnetic_order": "ferromagnetic", "kind_of_order_is_decided_in_this_method": false}, "notes_on_the_results": {"notes": ["The gap of these bands, 0.26 eV, is well under HSE06's, 1.55, but HSE06 can overstate the gaps of such compounds, so either may be the nearer.", "The real crystal may be a metal, without these band edges.", "The remaining notes are on the crystal's structure and ground state.", "The crystal's relaxation began in space group Im-3m with 20 atoms in the primitive cell, and didn't keep that symmetry.", "The magnetic order is undecided, since the lowest states are too close to rank with confidence.", "The gap depends on the order: in r²SCAN+U and on the same k-points, another state, with opposed spins and no net moment, has a gap that is 0.24 eV wider."], "on_the_method": {"known_error": "We have no test on magnets or on bands as narrow as its holes', whose masses depend strongly on the functional and the U, and whose real carriers often hop as small polarons."}}, "run_times": {"this_property": ["r²SCAN+U single point with band energies, 6 runs (20 atoms, 192 k-points, spin-polarised): from 11 s (bands at 19 k-points) to 76 s (bands at 320 k-points) on 16 vCPUs, summing to 4.1 min.", "BoltzTraP2, band interpolation and Boltzmann transport (20 atoms, 4 bands, 431 irreducible k-points): 10 s on 4 vCPUs (AMD EPYC).", "Together these used 66 vCPU-minutes."]}}